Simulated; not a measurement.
{"series": "a proton's hop in amorphous HfO₂, towards the channel's middle, in a stack of amorphous HfO₂ on amorphous InGaZnO₄, by its depth at interface 2, amorphous InGaZnO₄ over amorphous HfO₂", "what_changes": "its depth, and with it the local bonds and strain, which differ from site to site", "about": "These values are gathered from the members' own records, and the series may have further members that aren't given here. A pair of members is compared in the methods that have both. The methods disagree on it if two put it in opposite orders, each by more than any stated margin, and it's otherwise too close to tell if one is within that margin. Signs are counted likewise. A percentage is null where the mean size is within the margin. Agreement between methods doesn't show that they're right.", "quantities": [{"quantity": "the barrier from the start, in eV", "methods_and_checks": ["Plane-wave PAW DFT, with waves that fade out about a cutoff of 510 eV and end at 561, the one k-point (¼, ¼, ¼) and 0.01 eV of Gaussian smearing. A learned potential proposed each route, and r²SCAN and HSE06 each relaxed its ends and its elastic band, unless a member's note says otherwise. The other hybrids are single points on HSE06's path, and the other functionals on r²SCAN's. Each member has its own lowest route, so the partner atoms can differ, as well as what the series changes. A route has a start and an end. Each is this route's own local minimum, with the reactants or the products side by side, and their lowest form can lie well under it. Against 10 measured activation energies of H₂'s reaction with dangling bonds and of the H's loss, with zero-point terms, HSE06 was 0.35 eV off on average (16% of their size). That missed our marks, but beat predicting no change between like cases. The others' mean misses were: HISS 0.36 eV (17%), r²SCAN 0.39 eV (18%). At the Si and Ge of a channel, its barriers counted from H₂ in the gas were on average 0.33 eV too low (21%), and its energies to free an H atom 0.48 eV too high (18%). Some of the measured barriers count from H₂ dissolved in the oxide, which could move that first error by 0.1 eV (6%) either way. Those are all in Si, SiGe, SiC or SiO₂, and no other material's, passivant's or step's energy was checked."], "members": [{"member": "at a depth of -0.1 Å (O186, which was bonded to two Hf, one In and one Zn)", "note": "The two paths differ in whether In32–O231, In39–O181 and Zn44–O230 change, so some of the functionals' spread may come from that.", "HSE06": 0.93, "HISS": 0.9, "r²SCAN": 0.95}, {"member": "at a depth of 0.7 Å (O204, which was bonded to two Hf and one Zn)", "note": "In r²SCAN another route's start, with the reactants placed otherwise, lies 0.08 eV under this one's, so the barrier from there is that much higher. The two paths differ in whether Zn53–O67 and Zn53–O99 change, so some of the functionals' spread may come from that.", "HSE06": 0.12, "HISS": 0.15, "r²SCAN": 0.12}, {"member": "at a depth of 1.8 Å (O244, which was bonded to three Hf)", "note": "In r²SCAN another route's end, with the products placed otherwise, lies 0.53 eV under this one's, so the barrier from there is that much higher. The two paths differ in whether In39–O204 changes, so some of the functionals' spread may come from that.", "HSE06": 0.85, "HISS": 0.89, "r²SCAN": 0.86}, {"member": "at a depth of 3.3 Å (O208, which was bonded to four Hf)", "note": "In r²SCAN another route's start, with the reactants placed otherwise, lies 0.11 eV under this one's, so the barrier from there is that much higher. In r²SCAN another route's end, with the products placed otherwise, lies 0.10 eV under this one's, so the barrier from there is that much higher.", "HSE06": 0.09, "HISS": 0.12, "r²SCAN": 0.09}, {"member": "at a depth of 5.6 Å (O254, which was bonded to three Hf)", "note": "The two paths differ in whether Zn53–O99 and Hf156–H261 change, so some of the functionals' spread may come from that.", "HSE06": 1.16, "HISS": 1.27, "r²SCAN": 1.11}], "agreement": {"margin": 0.05, "all methods": {"on_each_member's_sign": {"agree": 5, "disagree": 0}, "on_each_pair's_order": {"agree": 8, "disagree": 0, "too_close_to_tell": 2}}, "HISS against HSE06": {"on_each_member's_sign": {"agree": 5, "disagree": 0}, "on_each_pair's_order": {"agree": 8, "disagree": 0, "too_close_to_tell": 2}, "mean_difference": 0.036, "mean_absolute_difference_as_percent_of_the_mean_size": 7.6, "mean_absolute_difference_in_changes_between_members_as_percent_of_their_mean_size": 9.8}, "r²SCAN against HSE06": {"on_each_member's_sign": {"agree": 5, "disagree": 0}, "on_each_pair's_order": {"agree": 9, "disagree": 0, "too_close_to_tell": 1}, "mean_difference": -0.004, "mean_absolute_difference_as_percent_of_the_mean_size": 2.5, "mean_absolute_difference_in_changes_between_members_as_percent_of_their_mean_size": 5.1}}}, {"quantity": "the reverse barrier, in eV", "methods_and_checks": ["Plane-wave PAW DFT, with waves that fade out about a cutoff of 510 eV and end at 561, the one k-point (¼, ¼, ¼) and 0.01 eV of Gaussian smearing. A learned potential proposed each route, and r²SCAN and HSE06 each relaxed its ends and its elastic band, unless a member's note says otherwise. The other hybrids are single points on HSE06's path, and the other functionals on r²SCAN's. Each member has its own lowest route, so the partner atoms can differ, as well as what the series changes. A route has a start and an end. Each is this route's own local minimum, with the reactants or the products side by side, and their lowest form can lie well under it. Against 10 measured activation energies of H₂'s reaction with dangling bonds and of the H's loss, with zero-point terms, HSE06 was 0.35 eV off on average (16% of their size). That missed our marks, but beat predicting no change between like cases. The others' mean misses were: HISS 0.36 eV (17%), r²SCAN 0.39 eV (18%). At the Si and Ge of a channel, its barriers counted from H₂ in the gas were on average 0.33 eV too low (21%), and its energies to free an H atom 0.48 eV too high (18%). Some of the measured barriers count from H₂ dissolved in the oxide, which could move that first error by 0.1 eV (6%) either way. Those are all in Si, SiGe, SiC or SiO₂, and no other material's, passivant's or step's energy was checked."], "members": [{"member": "at a depth of -0.1 Å (O186, which was bonded to two Hf, one In and one Zn)", "note": "The two paths differ in whether In32–O231, In39–O181 and Zn44–O230 change, so some of the functionals' spread may come from that.", "HSE06": 0.97, "HISS": 1.02, "r²SCAN": 1.0}, {"member": "at a depth of 0.7 Å (O204, which was bonded to two Hf and one Zn)", "note": "In r²SCAN another route's start, with the reactants placed otherwise, lies 0.08 eV under this one's, so the barrier from there is that much higher. The two paths differ in whether Zn53–O67 and Zn53–O99 change, so some of the functionals' spread may come from that.", "HSE06": 0.67, "HISS": 0.73, "r²SCAN": 0.63}, {"member": "at a depth of 1.8 Å (O244, which was bonded to three Hf)", "note": "In r²SCAN another route's end, with the products placed otherwise, lies 0.53 eV under this one's, so the barrier from there is that much higher. The two paths differ in whether In39–O204 changes, so some of the functionals' spread may come from that.", "HSE06": 0.13, "HISS": 0.16, "r²SCAN": 0.12}, {"member": "at a depth of 3.3 Å (O208, which was bonded to four Hf)", "note": "In r²SCAN another route's start, with the reactants placed otherwise, lies 0.11 eV under this one's, so the barrier from there is that much higher. In r²SCAN another route's end, with the products placed otherwise, lies 0.10 eV under this one's, so the barrier from there is that much higher.", "HSE06": 0.19, "HISS": 0.25, "r²SCAN": 0.18}, {"member": "at a depth of 5.6 Å (O254, which was bonded to three Hf)", "note": "The two paths differ in whether Zn53–O99 and Hf156–H261 change, so some of the functionals' spread may come from that.", "HSE06": 1.58, "HISS": 1.68, "r²SCAN": 1.53}], "agreement": {"margin": 0.05, "all methods": {"on_each_member's_sign": {"agree": 5, "disagree": 0}, "on_each_pair's_order": {"agree": 10, "disagree": 0}}, "HISS against HSE06": {"on_each_member's_sign": {"agree": 5, "disagree": 0}, "on_each_pair's_order": {"agree": 10, "disagree": 0}, "mean_difference": 0.06, "mean_absolute_difference_as_percent_of_the_mean_size": 8.5, "mean_absolute_difference_in_changes_between_members_as_percent_of_their_mean_size": 4.1}, "r²SCAN against HSE06": {"on_each_member's_sign": {"agree": 5, "disagree": 0}, "on_each_pair's_order": {"agree": 10, "disagree": 0}, "mean_difference": -0.016, "mean_absolute_difference_as_percent_of_the_mean_size": 4.0, "mean_absolute_difference_in_changes_between_members_as_percent_of_their_mean_size": 5.2}}}, {"quantity": "the reaction energy, in eV", "methods_and_checks": ["Plane-wave PAW DFT, with waves that fade out about a cutoff of 510 eV and end at 561, the one k-point (¼, ¼, ¼) and 0.01 eV of Gaussian smearing. A learned potential proposed each route, and r²SCAN and HSE06 each relaxed its ends and its elastic band, unless a member's note says otherwise. The other hybrids are single points on HSE06's path, and the other functionals on r²SCAN's. Each member has its own lowest route, so the partner atoms can differ, as well as what the series changes. A route has a start and an end. Each is this route's own local minimum, with the reactants or the products side by side, and their lowest form can lie well under it. Against 10 measured activation energies of H₂'s reaction with dangling bonds and of the H's loss, with zero-point terms, HSE06 was 0.35 eV off on average (16% of their size). That missed our marks, but beat predicting no change between like cases. The others' mean misses were: HISS 0.36 eV (17%), r²SCAN 0.39 eV (18%). At the Si and Ge of a channel, its barriers counted from H₂ in the gas were on average 0.33 eV too low (21%), and its energies to free an H atom 0.48 eV too high (18%). Some of the measured barriers count from H₂ dissolved in the oxide, which could move that first error by 0.1 eV (6%) either way. Those are all in Si, SiGe, SiC or SiO₂, and no other material's, passivant's or step's energy was checked."], "members": [{"member": "at a depth of -0.1 Å (O186, which was bonded to two Hf, one In and one Zn)", "note": "The two paths differ in whether In32–O231, In39–O181 and Zn44–O230 change, so some of the functionals' spread may come from that.", "HSE06": -0.04, "HISS": -0.12, "r²SCAN": -0.05}, {"member": "at a depth of 0.7 Å (O204, which was bonded to two Hf and one Zn)", "note": "In r²SCAN another route's start, with the reactants placed otherwise, lies 0.08 eV under this one's, so the barrier from there is that much higher. The two paths differ in whether Zn53–O67 and Zn53–O99 change, so some of the functionals' spread may come from that.", "HSE06": -0.56, "HISS": -0.59, "r²SCAN": -0.52}, {"member": "at a depth of 1.8 Å (O244, which was bonded to three Hf)", "note": "In r²SCAN another route's end, with the products placed otherwise, lies 0.53 eV under this one's, so the barrier from there is that much higher. The two paths differ in whether In39–O204 changes, so some of the functionals' spread may come from that.", "HSE06": 0.72, "HISS": 0.73, "r²SCAN": 0.74}, {"member": "at a depth of 3.3 Å (O208, which was bonded to four Hf)", "note": "In r²SCAN another route's start, with the reactants placed otherwise, lies 0.11 eV under this one's, so the barrier from there is that much higher. In r²SCAN another route's end, with the products placed otherwise, lies 0.10 eV under this one's, so the barrier from there is that much higher.", "HSE06": -0.1, "HISS": -0.13, "r²SCAN": -0.09}, {"member": "at a depth of 5.6 Å (O254, which was bonded to three Hf)", "note": "The two paths differ in whether Zn53–O99 and Hf156–H261 change, so some of the functionals' spread may come from that.", "HSE06": -0.43, "HISS": -0.41, "r²SCAN": -0.43}], "agreement": {"margin": 0.05, "all methods": {"on_each_member's_sign": {"agree": 4, "disagree": 0, "too_close_to_tell": 1}, "on_each_pair's_order": {"agree": 9, "disagree": 0, "too_close_to_tell": 1}}, "HISS against HSE06": {"on_each_member's_sign": {"agree": 4, "disagree": 0, "too_close_to_tell": 1}, "on_each_pair's_order": {"agree": 9, "disagree": 0, "too_close_to_tell": 1}, "mean_difference": -0.022, "mean_absolute_difference_as_percent_of_the_mean_size": 9.2, "mean_absolute_difference_in_changes_between_members_as_percent_of_their_mean_size": 8.1}, "r²SCAN against HSE06": {"on_each_member's_sign": {"agree": 4, "disagree": 0, "too_close_to_tell": 1}, "on_each_pair's_order": {"agree": 9, "disagree": 0, "too_close_to_tell": 1}, "mean_difference": 0.012, "mean_absolute_difference_as_percent_of_the_mean_size": 4.3, "mean_absolute_difference_in_changes_between_members_as_percent_of_their_mean_size": 4.1}}}]}